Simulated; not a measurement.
{"series": "Core levels of the products of the adsorption of SiBr4 on bare silicides and aluminides", "what_changes": "the compound", "about": "These values are gathered from the members' own records, and the series may have further members that aren't given here. A pair of members is compared in the methods that have both. The methods disagree on it if two put it in opposite orders, each by more than any stated margin, and it's otherwise too close to tell if one is within that margin. Signs are counted likewise. A percentage is null where the mean size is within the margin. Agreement between methods doesn't show that they're right.", "quantities": [{"quantity": "Si 2p3/2 binding energy from the Fermi level, in eV", "methods_and_checks": ["Plane-wave PAW DFT in VASP 6.6.1, as the difference of total energies with and without a core hole, corrected on a surface for the hole's periodic images. Each functional takes the same structure, which r²SCAN+rVV10 in our DFT code relaxed, mostly from a learned potential's proposal. Each element's binding energies are tied to one measured line, so the functionals' agreement on their size shows little, and it's their changes between members that test them. The runs have a frozen core, and on our test molecules r²SCAN's 2p shifts of Al, Si, P and S were on average 6 to 7% larger than all-electron PySCF's, by up to 0.6 eV, and some metals' were off by as large a share or more. A small shift whose initial- and final-state parts nearly cancel can be off by a larger one. A member with unlike atoms of an element gives the sort that its note names. Unless the quantity names an element, that atom can be of another element from one member to the next, as the one that binds comes first. Outside metals each face has its own zero, its vacuum level, so a change of binding energy between faces includes that of their potentials, and spectra wouldn't show it as it stands. Members can differ in their site and coverage, and their own records have the known errors."], "members": [{"member": "bare C54-TiSi₂(001)", "note": "2p3/2 of Si in Br2Si, bonded to 2 Br, and to 2 Si and 2 Ti of the surface; its sort is unchecked against measurements", "r²SCAN": 100.14, "RPBE": 100.13, "PBEsol": 100.22}, {"member": "bare CoSi₂(111), ending in a Si–Co–Si trilayer", "note": "2p3/2 of Si in Br2Si, bonded to 2 Br, and to Co and Si of the surface; its sort is unchecked against measurements", "r²SCAN": 100.56, "RPBE": 100.54, "PBEsol": 100.64}, {"member": "bare NiSi(010), in the setting Pnma, whose b is the shortest axis", "note": "2p3/2 of Si in Br3Si, bonded to 3 Br, and to Si of the surface; its sort is unchecked against measurements", "r²SCAN": 101.74, "RPBE": 101.61, "PBEsol": 101.66}, {"member": "bare NiAl(110)", "note": "2p3/2 of Si in Br3Si, bonded to 3 Br, and to Ni of the surface; its sort is unchecked against measurements", "r²SCAN": 101.36, "RPBE": 101.26, "PBEsol": 101.32}, {"member": "bare RuAl(110)", "note": "2p3/2 of Si in BrSi, bonded to Br, and to 2 Ru of the surface; its sort is unchecked against measurements", "r²SCAN": 99.66, "RPBE": 99.7, "PBEsol": 99.82}], "agreement": {"margin": 0.1, "all methods": {"on_each_member's_sign": {"agree": 5, "disagree": 0}, "on_each_pair's_order": {"agree": 10, "disagree": 0}}, "RPBE against r²SCAN": {"on_each_member's_sign": {"agree": 5, "disagree": 0}, "on_each_pair's_order": {"agree": 10, "disagree": 0}, "mean_difference": -0.044, "mean_absolute_difference_as_percent_of_the_mean_size": 0.1, "mean_absolute_difference_in_changes_between_members_as_percent_of_their_mean_size": 8.0}, "PBEsol against r²SCAN": {"on_each_member's_sign": {"agree": 5, "disagree": 0}, "on_each_pair's_order": {"agree": 10, "disagree": 0}, "mean_difference": 0.04, "mean_absolute_difference_as_percent_of_the_mean_size": 0.1, "mean_absolute_difference_in_changes_between_members_as_percent_of_their_mean_size": 11.2}}}, {"quantity": "shift from free SiBr4's Si bonded to 4 Br, in eV", "methods_and_checks": ["Plane-wave PAW DFT in VASP 6.6.1, as the difference of total energies with and without a core hole, corrected on a surface for the hole's periodic images. Each functional takes the same structure, which r²SCAN+rVV10 in our DFT code relaxed, mostly from a learned potential's proposal. Each element's binding energies are tied to one measured line, so the functionals' agreement on their size shows little, and it's their changes between members that test them. The runs have a frozen core, and on our test molecules r²SCAN's 2p shifts of Al, Si, P and S were on average 6 to 7% larger than all-electron PySCF's, by up to 0.6 eV, and some metals' were off by as large a share or more. A small shift whose initial- and final-state parts nearly cancel can be off by a larger one. A member with unlike atoms of an element gives the sort that its note names. Unless the quantity names an element, that atom can be of another element from one member to the next, as the one that binds comes first. Outside metals each face has its own zero, its vacuum level, so a change of binding energy between faces includes that of their potentials, and spectra wouldn't show it as it stands. Members can differ in their site and coverage, and their own records have the known errors."], "members": [{"member": "bare C54-TiSi₂(001)", "note": "2p3/2 of Si in Br2Si, bonded to 2 Br, and to 2 Si and 2 Ti of the surface; counted from free SiBr4's Si bonded to 4 Br; its sort is unchecked against measurements", "r²SCAN": -5.75, "RPBE": -5.54, "PBEsol": -5.41}, {"member": "bare CoSi₂(111), ending in a Si–Co–Si trilayer", "note": "2p3/2 of Si in Br2Si, bonded to 2 Br, and to Co and Si of the surface; counted from free SiBr4's Si bonded to 4 Br; its sort is unchecked against measurements", "r²SCAN": -3.81, "RPBE": -3.73, "PBEsol": -3.64}, {"member": "bare NiSi(010), in the setting Pnma, whose b is the shortest axis", "note": "2p3/2 of Si in Br3Si, bonded to 3 Br, and to Si of the surface; counted from free SiBr4's Si bonded to 4 Br; its sort is unchecked against measurements", "r²SCAN": -3.19, "RPBE": -3.18, "PBEsol": -3.09}, {"member": "bare NiAl(110)", "note": "2p3/2 of Si in Br3Si, bonded to 3 Br, and to Ni of the surface; counted from free SiBr4's Si bonded to 4 Br; its sort is unchecked against measurements", "r²SCAN": -3.47, "RPBE": -3.45, "PBEsol": -3.34}, {"member": "bare RuAl(110)", "note": "2p3/2 of Si in BrSi, bonded to Br, and to 2 Ru of the surface; counted from free SiBr4's Si bonded to 4 Br; its sort is unchecked against measurements", "r²SCAN": -5.25, "RPBE": -5.05, "PBEsol": -4.86}], "agreement": {"margin": 0.1, "all methods": {"on_each_member's_sign": {"agree": 5, "disagree": 0}, "on_each_pair's_order": {"agree": 10, "disagree": 0}}, "RPBE against r²SCAN": {"on_each_member's_sign": {"agree": 5, "disagree": 0}, "on_each_pair's_order": {"agree": 10, "disagree": 0}, "mean_difference": 0.104, "mean_absolute_difference_as_percent_of_the_mean_size": 2.4, "mean_absolute_difference_in_changes_between_members_as_percent_of_their_mean_size": 8.4}, "PBEsol against r²SCAN": {"on_each_member's_sign": {"agree": 5, "disagree": 0}, "on_each_pair's_order": {"agree": 10, "disagree": 0}, "mean_difference": 0.226, "mean_absolute_difference_as_percent_of_the_mean_size": 5.3, "mean_absolute_difference_in_changes_between_members_as_percent_of_their_mean_size": 11.4}}}, {"quantity": "Br 3d5/2 binding energy from the Fermi level, in eV", "methods_and_checks": ["Plane-wave PAW DFT in VASP 6.6.1, as the difference of total energies with and without a core hole, corrected on a surface for the hole's periodic images. Each functional takes the same structure, which r²SCAN+rVV10 in our DFT code relaxed, mostly from a learned potential's proposal. Each element's binding energies are tied to one measured line, so the functionals' agreement on their size shows little, and it's their changes between members that test them. The runs have a frozen core, and on our test molecules r²SCAN's 2p shifts of Al, Si, P and S were on average 6 to 7% larger than all-electron PySCF's, by up to 0.6 eV, and some metals' were off by as large a share or more. A small shift whose initial- and final-state parts nearly cancel can be off by a larger one. A member with unlike atoms of an element gives the sort that its note names. Unless the quantity names an element, that atom can be of another element from one member to the next, as the one that binds comes first. Outside metals each face has its own zero, its vacuum level, so a change of binding energy between faces includes that of their potentials, and spectra wouldn't show it as it stands. Members can differ in their site and coverage, and their own records have the known errors."], "members": [{"member": "bare C54-TiSi₂(001)", "note": "3d5/2 of Br, bonded to Ti of the surface; its sort is unchecked against measurements", "r²SCAN": 68.33, "RPBE": 68.4, "PBEsol": 68.42}, {"member": "bare CoSi₂(111), ending in a Si–Co–Si trilayer", "note": "3d5/2 of Br, bonded to Si and Co of the surface; its sort is unchecked against measurements", "r²SCAN": 68.91, "RPBE": 68.99, "PBEsol": 69.01}, {"member": "bare NiSi(010), in the setting Pnma, whose b is the shortest axis", "note": "3d5/2 of Br, bonded to Si of the surface; its sort is unchecked against measurements", "r²SCAN": 68.83, "RPBE": 68.86, "PBEsol": 68.85}, {"member": "bare NiAl(110)", "note": "3d5/2 of Br, bonded to 2 Ni and Al of the surface; its sort is unchecked against measurements", "r²SCAN": 69.28, "RPBE": 69.34, "PBEsol": 69.34}, {"member": "bare RuAl(110)", "note": "3d5/2 of Br, bonded to 2 Ru and Al of the surface; its sort is unchecked against measurements", "r²SCAN": 69.03, "RPBE": 69.13, "PBEsol": 69.16}], "agreement": {"margin": 0.1, "all methods": {"on_each_member's_sign": {"agree": 5, "disagree": 0}, "on_each_pair's_order": {"agree": 9, "disagree": 0, "too_close_to_tell": 1}}, "RPBE against r²SCAN": {"on_each_member's_sign": {"agree": 5, "disagree": 0}, "on_each_pair's_order": {"agree": 9, "disagree": 0, "too_close_to_tell": 1}, "mean_difference": 0.068, "mean_absolute_difference_as_percent_of_the_mean_size": 0.1, "mean_absolute_difference_in_changes_between_members_as_percent_of_their_mean_size": 7.6}, "PBEsol against r²SCAN": {"on_each_member's_sign": {"agree": 5, "disagree": 0}, "on_each_pair's_order": {"agree": 9, "disagree": 0, "too_close_to_tell": 1}, "mean_difference": 0.08, "mean_absolute_difference_as_percent_of_the_mean_size": 0.1, "mean_absolute_difference_in_changes_between_members_as_percent_of_their_mean_size": 12.4}}}, {"quantity": "shift from free SiBr4's Br bonded to Si, in eV", "methods_and_checks": ["Plane-wave PAW DFT in VASP 6.6.1, as the difference of total energies with and without a core hole, corrected on a surface for the hole's periodic images. Each functional takes the same structure, which r²SCAN+rVV10 in our DFT code relaxed, mostly from a learned potential's proposal. Each element's binding energies are tied to one measured line, so the functionals' agreement on their size shows little, and it's their changes between members that test them. The runs have a frozen core, and on our test molecules r²SCAN's 2p shifts of Al, Si, P and S were on average 6 to 7% larger than all-electron PySCF's, by up to 0.6 eV, and some metals' were off by as large a share or more. A small shift whose initial- and final-state parts nearly cancel can be off by a larger one. A member with unlike atoms of an element gives the sort that its note names. Unless the quantity names an element, that atom can be of another element from one member to the next, as the one that binds comes first. Outside metals each face has its own zero, its vacuum level, so a change of binding energy between faces includes that of their potentials, and spectra wouldn't show it as it stands. Members can differ in their site and coverage, and their own records have the known errors."], "members": [{"member": "bare C54-TiSi₂(001)", "note": "3d5/2 of Br, bonded to Ti of the surface; counted from free SiBr4's Br bonded to Si; its sort is unchecked against measurements", "r²SCAN": -4.45, "RPBE": -4.38, "PBEsol": -4.26}, {"member": "bare CoSi₂(111), ending in a Si–Co–Si trilayer", "note": "3d5/2 of Br, bonded to Si and Co of the surface; counted from free SiBr4's Br bonded to Si; its sort is unchecked against measurements", "r²SCAN": -2.34, "RPBE": -2.39, "PBEsol": -2.31}, {"member": "bare NiSi(010), in the setting Pnma, whose b is the shortest axis", "note": "3d5/2 of Br, bonded to Si of the surface; counted from free SiBr4's Br bonded to Si; its sort is unchecked against measurements", "r²SCAN": -2.99, "RPBE": -3.04, "PBEsol": -2.94}, {"member": "bare NiAl(110)", "note": "3d5/2 of Br, bonded to 2 Ni and Al of the surface; counted from free SiBr4's Br bonded to Si; its sort is unchecked against measurements", "r²SCAN": -2.44, "RPBE": -2.49, "PBEsol": -2.37}, {"member": "bare RuAl(110)", "note": "3d5/2 of Br, bonded to 2 Ru and Al of the surface; counted from free SiBr4's Br bonded to Si; its sort is unchecked against measurements", "r²SCAN": -2.76, "RPBE": -2.73, "PBEsol": -2.56}], "agreement": {"margin": 0.1, "all methods": {"on_each_member's_sign": {"agree": 5, "disagree": 0}, "on_each_pair's_order": {"agree": 9, "disagree": 0, "too_close_to_tell": 1}}, "RPBE against r²SCAN": {"on_each_member's_sign": {"agree": 5, "disagree": 0}, "on_each_pair's_order": {"agree": 9, "disagree": 0, "too_close_to_tell": 1}, "mean_difference": -0.01, "mean_absolute_difference_as_percent_of_the_mean_size": 1.7, "mean_absolute_difference_in_changes_between_members_as_percent_of_their_mean_size": 6.7}, "PBEsol against r²SCAN": {"on_each_member's_sign": {"agree": 5, "disagree": 0}, "on_each_pair's_order": {"agree": 9, "disagree": 0, "too_close_to_tell": 1}, "mean_difference": 0.108, "mean_absolute_difference_as_percent_of_the_mean_size": 3.6, "mean_absolute_difference_in_changes_between_members_as_percent_of_their_mean_size": 10.1}}}, {"quantity": "shift from the substrate's own line, of a surface atom that the species has changed, in eV", "methods_and_checks": ["Plane-wave PAW DFT in VASP 6.6.1, as the difference of total energies with and without a core hole, corrected on a surface for the hole's periodic images. Each functional takes the same structure, which r²SCAN+rVV10 in our DFT code relaxed, mostly from a learned potential's proposal. Each element's binding energies are tied to one measured line, so the functionals' agreement on their size shows little, and it's their changes between members that test them. The runs have a frozen core, and on our test molecules r²SCAN's 2p shifts of Al, Si, P and S were on average 6 to 7% larger than all-electron PySCF's, by up to 0.6 eV, and some metals' were off by as large a share or more. A small shift whose initial- and final-state parts nearly cancel can be off by a larger one. A member with unlike atoms of an element gives the sort that its note names. Unless the quantity names an element, that atom can be of another element from one member to the next, as the one that binds comes first. Outside metals each face has its own zero, its vacuum level, so a change of binding energy between faces includes that of their potentials, and spectra wouldn't show it as it stands. Members can differ in their site and coverage, and their own records have the known errors."], "members": [{"member": "bare C54-TiSi₂(001)", "note": "2p3/2 of surface Ti bonded to 8 Si, and to Br of the species; its sort is unchecked against measurements", "r²SCAN": 0.79, "RPBE": 0.72, "PBEsol": 0.72}, {"member": "bare CoSi₂(111), ending in a Si–Co–Si trilayer", "note": "2p3/2 of surface Co bonded to 7 Si, and to Si of the species; its sort is unchecked against measurements", "r²SCAN": 0.09, "RPBE": 0.06, "PBEsol": 0.07}, {"member": "bare NiSi(010), in the setting Pnma, whose b is the shortest axis", "note": "2p3/2 of surface Ni bonded to 4 Si, and to Br of the species; its sort is unchecked against measurements", "r²SCAN": -0.85, "RPBE": -0.83, "PBEsol": -0.81}, {"member": "bare NiAl(110)", "note": "2p3/2 of surface Ni bonded to 6 Al and 4 Ni, and to Si of the species; its sort is unchecked against measurements", "r²SCAN": 0.65, "RPBE": 0.58, "PBEsol": 0.55}, {"member": "bare RuAl(110)", "note": "3d5/2 of surface Ru bonded to 6 Al and 4 Ru, and to Si and Br of the species; its sort is unchecked against measurements", "r²SCAN": 0.41, "RPBE": 0.38, "PBEsol": 0.38}], "agreement": {"margin": 0.1, "all methods": {"on_each_member's_sign": {"agree": 4, "disagree": 0, "too_close_to_tell": 1}, "on_each_pair's_order": {"agree": 10, "disagree": 0}}, "RPBE against r²SCAN": {"on_each_member's_sign": {"agree": 4, "disagree": 0, "too_close_to_tell": 1}, "on_each_pair's_order": {"agree": 10, "disagree": 0}, "mean_difference": -0.036, "mean_absolute_difference_as_percent_of_the_mean_size": 7.9, "mean_absolute_difference_in_changes_between_members_as_percent_of_their_mean_size": 5.7}, "PBEsol against r²SCAN": {"on_each_member's_sign": {"agree": 4, "disagree": 0, "too_close_to_tell": 1}, "on_each_pair's_order": {"agree": 10, "disagree": 0}, "mean_difference": -0.036, "mean_absolute_difference_as_percent_of_the_mean_size": 9.3, "mean_absolute_difference_in_changes_between_members_as_percent_of_their_mean_size": 8.6}}}]}